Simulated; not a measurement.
{"formula": "ScZrGa", "space_group": "P6_3/mmc", "property": "optical response and colour of a metal", "method": {"name": "r²SCAN", "program": "dft", "known_error": "In our tests on 21 metals, its reflectance near 633 nm missed the measured one by 4 percentage points in the median, but by 19 to 28 in copper, TiN and AuAl₂, and in an earlier test by 38 in VN."}, "notes": ["The spectrum is that of independent particles, without local fields or spin–orbit coupling. The free electrons' damping isn't calculated, but taken as 0.1 eV. The transitions between bands are smeared by 0.1 eV, and their lifetimes, which would smooth peaks and dips, are left out.", "A reflectance is a flat surface's at normal incidence, and the colour is that of its mirror reflection in daylight. They and ε are means over polarisations. The film is free-standing and has that mean ε, and the sunlight is AM1.5G. The sphere is far smaller than the wavelength, and a value for a range is a mean over photon energy.", "These are the figures of the magnetic order that is given, and can change much with that order. The plasma energy and colour can be far off if the moments are false. Its magnetic order, with its orbitals, has less symmetry than the structure, and so adds to any difference between polarisations. Domains, or warmth, would average that part out.", "The lowest plasmon is taken as the first energy at which ε₁ rises through zero with an ε₂ under 2, or under 5 if that zero is sharp. The strongest peak of energy loss can lie far higher. Over 8 eV ε₁ often grazes zero, so the plasmon can be many eV wide, and another zero could have counted. Its energy hasn't been tested against measurement.", "The remaining notes are on the crystal's structure and ground state.", "r²SCAN can give a metal moments that are too large, or that the real one lacks, and can choose the wrong order."], "caution": "The crystal's structure or ground state is in some doubt; see the notes after the results.", "values": {"unscreened_plasma_energy_of_free_electrons_eV": 1.83, "polarisation_of_plasmon_and_onset": "along c", "lowest_plasmon_eV": 15.44, "interband_onset_eV": null, "reflectance_percent": {"450 nm": 47, "550 nm": 45, "633 nm": 50, "650 nm": 50}, "permittivity_at_633_nm": {"ε1": 2.3, "ε2": 18}, "interband_ε2": {"0.5 eV": 40, "0.75 eV": 51, "1 eV": 44, "1.25 eV": 24, "1.5 eV": 21, "2 eV": 17, "3 eV": 13, "5 eV": 7.9}, "colour_CIELAB": {"L*": 73, "a*": 4, "b*": 0, "C*": 4}, "sunlight_absorbed_by_an_opaque_piece_percent": 47, "daylight_through_a_10_nm_film_percent": 29, "width_of_hyperbolic_range_eV": null, "absorption_of_a_small_sphere_in_water_um2_per_um3": {"400 to 700 nm": 15, "700 to 1350 nm": 5.3}, "mean_interband_ε2_from_800_to_2500_nm": 36}, "structure": {"cell": {"a": 4.812, "c": 6.05}, "sites": [["Sc", "2c", "1/3", "2/3", 0.25], ["Zr", "2a", 0, 0, 0], ["Ga", "2d", "1/3", "2/3", 0.75]], "relaxed_in": "r²SCAN", "starting_structure": "a calculated one from the Alexandria database"}, "ground_state": {"method": "r²SCAN", "program": "dft", "energy_above_hull_meV_per_atom": 38, "magnetic_order": "antiferromagnetic"}, "notes_on_the_results": {"notes": ["The free electrons' plasma energy is 1.83 eV (1.7 across c and 2.0 along c). The plasmon is given for light polarised along c, where the crystal conducts best. That polarisation's ε₁ first rises through zero at 0.21 eV, but with an ε₂ of 112 that is too damped to count as a plasmon. The lowest zero that is sharp, or has little loss, is the plasmon at 15.44 eV.", "Up to 8 eV, the mean ε₂ of the transitions between bands has local peaks of 53 at 0.8 eV and 9.5 at 6.0 eV. For light polarised along c, the ε₂ of the transitions between bands is already over 1 at 0.3 eV, the lowest energy that is looked at, so no onset is given. A clear window, in which it stays under 1 just above the plasmon, is looked for only where the plasmon lies under 5 eV.", "At 633 nm, by axis, ε is 3.9 + 20i across c and −0.79 + 13i along c. Depending on the polarisation, it reflects 51% across c and 48% along c, a contrast of 4 points by the unrounded values.", "The absorption of a small sphere of it in water has no strong, clear peak between 0.5 and 5 eV, but rises to 66 μm² per μm³ by 5 eV. The sphere's plasmon needs ε₁ near −3.5 and a small ε₂.", "From 0.88 eV to 2.01 eV, ε₁ is negative for one polarisation and positive for another, and that is the widest of several such stretches. But to count as hyperbolic it has to be larger in size than ε₂ in both, and no such range is 0.05 eV wide. Within that stretch it comes nearest at 1.36 eV, where ε is 9.7 + 22i across c and −13 + 19i along c.", "The order of its spins splits polarisations that the structure makes alike, so its contrast between polarisations and any hyperbolic range may owe something to that order, and aren't given as values.", "The remaining notes are on the crystal's structure and ground state.", "In its magnetic order, a distortion strains the crystal by up to 0.8%, which is averaged out in the structure that is given."]}, "run_times": {"this_property": ["r²SCAN single point with independent-particle optics (12 atoms, 400 k-points, 184 bands, k·p interpolation between the k-points, spin-polarised): 2.3 min on 16 vCPUs (AMD EPYC)."]}}